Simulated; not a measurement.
{"material": "amorphous SiO₂/largely crystalline HfO₂ with an oxide layer of Ce, at 10.9×10¹⁴ cations/cm²", "family": "thinner and thicker dipole layers between amorphous silica and largely crystalline hafnia", "design": {"dopant": "Ce", "codopant": null, "share": 50, "cations": 12}, "added_cations_1e14_per_cm2": {"Ce": 10.88}, "method": "Learned potentials made this structure. NEP89 quenched the two films, and PET-MAD relaxed them, and then, with every mass set to 25 u, melted the middle of the stack at 5000 K, held it at 3200 K for 4.5 ps, cooled it to 1400 K in 9 ps and then to 100 K, and relaxed it. r²SCAN at 500 eV (PAW, Γ point, dipole correction) then relaxed it for up to 12 steps, towards 0.12 eV/Å. Atoms tagged 0 stayed where the potentials put them, and those tagged 2 moved as one body. The undoped stacks' and crystalline oxides' values were calculated beforehand in the DFT code, with the same PAW files. A threshold shift is the vacuum step of a blank, which is the same stack with a layer of HfO₂, less this stack's. The blank's layer has as many cations as this one. What HSE06 adds to the blank is taken from a blank with eight. No cell was tested for whether bonds still join the silica to the hafnia.", "check_against_measurements": "At this dose the method failed its check. With La, Al and Y, mean shifts from the blank were 0.37 V off, where predicting no shift gives 0.29, though the three came out in the measured order. From the stack with no layer, which wasn't the check's zero, they were 0.20 V off. The measured values were interpolated or scaled from other doses, and the other elements and quantities are unchecked at this one. No measured shift was compared for Ce.", "limits": "There is no silicon channel, gate metal or fixed charge, and the layer was put at the interface by hand. The potentials have no explicit long-range electrostatics. PET-MAD's energies favour large dipoles more than r²SCAN's do, so it probably exaggerates differences between layers. The slab's free faces can set its gap. The melt's height is fixed by an assumed volume for each oxide, which the added thickness mostly repeats.", "note": "This is one small glass. Its step scatters from glass to glass by 0.6 to 1.2 V, depending on the layer, so only the mean of many is a prediction. A state's shares are as the DFT code divides it among the atoms, and another division would give other shares.", "zero_of_the_shifts": "The blank only adds HfO₂ to HfO₂, which should shift nothing, yet its vacuum step lies 0.41 ± 0.05 V from that of the stack with no layer, for an unknown cause. So the zero of these shifts is unsure by about that much, and those from the blank were mostly more negative than the measured ones.", "threshold_shift_of_all_cells_V": {"mean": -0.742, "standard_error": 0.063, "cells": 125, "mean_from_the_stack_with_no_layer": -0.341}, "r2SCAN": {"vacuum_step_hafnia_less_silica_eV": -1.024, "slab_gap_eV": 1.018, "highest_filled_state_shares": {"Si": 0.0, "O": 0.96, "Hf": 0.04, "Ce": 0.0}, "lowest_empty_state_shares": {"Si": 0.0, "O": 0.03, "Hf": 0.0, "Ce": 0.97}, "threshold_shift_V": -0.479, "largest_force_left_eV_per_angstrom": 0.072, "dopants": {"Ce": {"effective_coordination_number": 5.25, "oxygen_bond_angstrom": 2.24, "share_of_its_oxygens_on_Si": 0.4, "share_of_its_oxygens_on_Hf": 0.51}}, "Si_O_Si_bridges": 39, "oxygens_on_one_Si": 18, "O_O_bonds": 0}, "structure_from_the_learned_potentials": {"cell_angstrom": [10.5, 10.5, 31.0], "elements": "Si O O Si O O Si O O O O O O O O O O O Si Si O Si O O O O Si Si O O Si O O Si Si O Si O Si Si O O O O Si Si O O O O O O O Si Si O O O Si Si Si O O Si O O O Si O O O Si O O O O Hf O O O O Hf O O O O Hf O O O O O O Hf O Hf O O Hf O O O O Hf Hf Hf Hf Hf O Hf Hf Hf Hf O Hf Hf Hf O Hf O O O O Hf O Hf O O O O O O O O O O Hf O O Hf O Hf O O Ce O Ce O O Ce Ce Ce O O Ce Ce O O O O O O O O O O Ce O O O Ce O O O Ce Ce Ce O O O", "tags": "001001101000110110010000100110111011001001111000011011011100100101110101111211211112112222121222212212221121211121221122111221112212122211222112111111111111111111111111111111111111", "positions_angstrom": [[9.808, 4.388, 6.069], [6.827, 3.411, 7.863], [10.482, 8.28, 10.67], [0.954, 9.727, 6.517], [6.502, 7.398, 5.521], [4.962, 6.798, 9.915], [2.987, 4.501, 9.266], [2.878, 5.903, 8.425], [8.283, 7.449, 9.88], [0.759, 0.532, 5.531], [5.803, 4.938, 6.073], [9.678, 7.114, 7.524], [7.24, 6.652, 14.122], [3.444, 4.859, 10.804], [9.866, 4.404, 7.684], [3.102, 8.437, 9.15], [4.64, 1.587, 11.972], [4.779, 7.23, 7.358], [6.358, 0.833, 6.505], [9.976, 9.382, 13.58], [8.28, 4.0, 5.675], [10.03, 7.358, 5.961], [0.396, 3.266, 5.576], [7.738, 0.859, 7.403], [6.048, 4.469, 10.362], [0.888, 8.255, 5.835], [6.811, 3.658, 6.266], [9.623, 6.925, 10.698], [6.292, 10.179, 11.595], [4.859, 0.7, 7.221], [10.451, 4.271, 9.206], [0.209, 10.379, 14.692], [2.309, 6.734, 16.773], [3.263, 0.778, 7.655], [5.83, 3.359, 9.17], [5.216, 6.139, 12.425], [3.914, 7.117, 8.701], [10.159, 9.804, 7.539], [6.105, 1.309, 11.342], [6.037, 6.415, 6.716], [4.265, 3.652, 8.682], [7.229, 2.132, 12.226], [6.144, 1.899, 9.817], [1.531, 3.822, 9.18], [4.94, 5.536, 10.974], [0.844, 1.93, 6.381], [7.196, 6.24, 7.874], [6.655, 10.052, 5.524], [10.175, 5.834, 5.395], [3.228, 9.535, 11.503], [10.387, 5.749, 9.929], [2.39, 1.992, 6.944], [10.083, 10.335, 12.158], [2.784, 9.802, 9.997], [7.415, 8.677, 5.918], [0.748, 2.95, 13.026], [9.628, 3.286, 10.178], [3.423, 0.616, 9.253], [9.21, 0.554, 8.05], [8.287, 7.394, 8.293], [10.332, 9.893, 10.592], [6.299, 2.237, 5.66], [8.869, 8.301, 5.273], [10.041, 1.187, 15.44], [10.222, 1.77, 7.581], [1.24, 10.321, 9.977], [8.405, 9.013, 13.707], [2.447, 1.846, 18.41], [7.6, 8.695, 7.56], [9.191, 0.193, 9.68], [2.43, 9.941, 7.185], [1.24, 3.492, 14.474], [4.263, 3.103, 21.201], [6.252, 5.037, 22.088], [5.703, 8.735, 13.993], [6.235, 9.186, 25.715], [8.11, 6.229, 18.47], [6.351, 7.144, 18.11], [2.737, 9.189, 25.717], [1.601, 6.525, 19.557], [9.844, 5.364, 22.035], [0.595, 6.767, 17.924], [6.232, 0.507, 22.132], [4.482, 6.784, 23.713], [5.437, 1.358, 14.589], [7.749, 2.976, 16.941], [4.48, 2.786, 25.289], [9.733, 6.747, 25.674], [0.983, 9.508, 23.904], [2.733, 3.934, 25.727], [4.727, 4.879, 19.189], [6.231, 1.493, 25.66], [8.788, 1.528, 14.482], [2.734, 0.123, 24.184], [0.976, 1.538, 23.704], [6.235, 0.124, 24.187], [4.479, 1.533, 23.703], [7.637, 4.381, 19.294], [9.735, 0.128, 24.19], [9.735, 9.191, 25.722], [9.639, 0.136, 22.065], [4.484, 9.506, 23.898], [7.984, 1.537, 23.708], [4.485, 8.04, 25.294], [1.027, 6.546, 21.528], [8.082, 4.652, 21.351], [0.981, 2.786, 25.294], [4.434, 5.014, 21.236], [6.228, 3.934, 25.717], [0.936, 9.763, 21.475], [8.063, 8.148, 21.701], [9.471, 9.749, 18.367], [7.986, 8.04, 25.294], [4.385, 6.979, 20.518], [6.232, 5.374, 24.193], [2.732, 5.375, 24.199], [3.865, 1.937, 15.86], [2.857, 0.053, 22.086], [0.984, 8.042, 25.299], [9.732, 1.495, 25.664], [6.122, 1.518, 19.829], [7.916, 6.564, 20.537], [2.247, 8.156, 21.728], [9.734, 5.377, 24.2], [7.987, 6.786, 23.712], [4.432, 1.193, 21.274], [9.919, 5.141, 18.023], [6.216, 8.222, 22.283], [7.984, 4.26, 23.907], [7.988, 9.509, 23.902], [0.994, 2.481, 18.746], [2.734, 6.747, 25.67], [8.707, 2.822, 21.079], [2.729, 1.492, 25.655], [0.983, 4.261, 23.912], [6.237, 6.744, 25.664], [7.979, 0.987, 21.175], [4.89, 6.344, 15.999], [4.479, 4.257, 23.902], [7.982, 2.788, 25.294], [9.731, 3.937, 25.726], [4.322, 8.479, 21.822], [0.537, 9.967, 19.618], [0.98, 6.788, 23.716], [9.47, 2.851, 18.348], [2.637, 5.391, 22.077], [2.257, 9.252, 16.075], [9.787, 0.787, 16.967], [8.692, 1.02, 19.198], [9.392, 6.165, 14.28], [5.951, 10.049, 18.578], [6.854, 7.953, 12.428], [7.839, 9.486, 20.224], [5.33, 1.158, 17.272], [9.33, 2.585, 12.208], [6.973, 2.819, 14.842], [3.192, 1.198, 19.65], [8.954, 6.58, 12.102], [3.067, 8.02, 14.44], [2.843, 3.404, 14.753], [3.018, 0.385, 14.74], [10.178, 8.104, 21.68], [0.488, 8.724, 17.137], [0.227, 7.972, 13.826], [2.427, 0.799, 17.125], [0.462, 2.549, 15.582], [4.146, 6.803, 18.277], [3.416, 2.972, 17.687], [0.954, 5.101, 14.63], [4.728, 9.682, 20.319], [3.338, 6.028, 14.728], [9.461, 7.682, 18.789], [4.288, 8.802, 17.38], [7.609, 9.45, 17.278], [5.724, 3.109, 18.254], [6.66, 7.871, 15.876], [4.329, 10.343, 13.136], [8.462, 6.67, 16.392], [5.328, 3.533, 16.002], [8.672, 4.152, 13.724]]}, "structure_after_r2SCAN": {"cell_angstrom": [10.5, 10.5, 31.0], "elements": "Si O O Si O O Si O O O O O O O O O O O Si Si O Si O O O O Si Si O O Si O O Si Si O Si O Si Si O O O O Si Si O O O O O O O Si Si O O O Si Si Si O O Si O O O Si O O O Si O O O O Hf O O O O Hf O O O O Hf O O O O O O Hf O Hf O O Hf O O O O Hf Hf Hf Hf Hf O Hf Hf Hf Hf O Hf Hf Hf O Hf O O O O Hf O Hf O O O O O O O O O O Hf O O Hf O Hf O O Ce O Ce O O Ce Ce Ce O O Ce Ce O O O O O O O O O O Ce O O O Ce O O O Ce Ce Ce O O O", "tags": "001001101000110110010000100110111011001001111000011011011100100101110101111211211112112222121222212212221121211121221122111221112212122211222112111111111111111111111111111111111111", "positions_angstrom": [[9.808, 4.388, 6.069], [6.827, 3.411, 7.863], [10.55, 8.281, 10.525], [0.954, 9.727, 6.517], [6.502, 7.398, 5.521], [4.954, 6.786, 9.923], [2.982, 4.494, 9.251], [2.878, 5.903, 8.425], [8.298, 7.445, 9.88], [0.759, 0.532, 5.531], [5.803, 4.938, 6.073], [9.678, 7.114, 7.524], [7.324, 6.709, 13.998], [3.41, 4.855, 10.796], [9.866, 4.404, 7.684], [3.11, 8.445, 9.152], [4.782, 1.607, 11.926], [4.779, 7.23, 7.358], [6.358, 0.833, 6.505], [10.072, 9.395, 13.604], [8.28, 4.0, 5.675], [10.03, 7.358, 5.961], [0.396, 3.266, 5.576], [7.738, 0.859, 7.403], [6.024, 4.462, 10.386], [0.888, 8.255, 5.835], [6.811, 3.658, 6.266], [9.683, 6.94, 10.639], [6.428, 10.165, 11.512], [4.859, 0.7, 7.221], [10.464, 4.25, 9.184], [0.386, 10.44, 14.612], [2.462, 6.895, 16.628], [3.263, 0.778, 7.655], [5.834, 3.36, 9.169], [5.14, 6.151, 12.433], [3.914, 7.117, 8.701], [10.159, 9.804, 7.539], [6.237, 1.294, 11.291], [6.037, 6.415, 6.716], [4.265, 3.652, 8.682], [7.387, 2.09, 12.159], [6.206, 1.899, 9.776], [1.538, 3.798, 9.144], [4.9, 5.523, 10.977], [0.844, 1.93, 6.381], [7.196, 6.24, 7.874], [6.655, 10.052, 5.524], [10.175, 5.834, 5.395], [3.323, 9.543, 11.497], [10.414, 5.725, 9.92], [2.39, 1.992, 6.944], [10.062, 10.253, 12.141], [2.827, 9.814, 10.009], [7.415, 8.677, 5.918], [0.962, 3.098, 12.808], [9.632, 3.264, 10.142], [3.446, 0.625, 9.25], [9.21, 0.554, 8.05], [8.287, 7.394, 8.293], [10.368, 9.89, 10.565], [6.299, 2.237, 5.66], [8.869, 8.301, 5.273], [10.296, 1.307, 15.342], [10.222, 1.77, 7.581], [1.287, 10.373, 10.046], [8.525, 9.025, 13.925], [2.626, 2.18, 18.328], [7.6, 8.695, 7.56], [9.214, 0.187, 9.677], [2.43, 9.941, 7.185], [1.484, 3.627, 14.25], [5.053, 3.341, 20.925], [6.471, 5.391, 21.97], [5.823, 8.803, 13.867], [6.465, 9.405, 25.57], [8.254, 6.434, 18.379], [6.539, 7.387, 17.944], [2.967, 9.408, 25.572], [1.798, 6.714, 19.41], [10.072, 5.558, 21.883], [0.76, 6.92, 17.797], [6.476, 0.704, 21.997], [4.712, 7.002, 23.568], [5.566, 1.458, 14.551], [7.909, 3.068, 16.93], [4.71, 3.004, 25.144], [9.963, 6.966, 25.529], [1.213, 9.727, 23.759], [2.963, 4.153, 25.581], [4.79, 5.105, 19.03], [6.461, 1.711, 25.515], [9.005, 1.621, 14.424], [2.964, 0.342, 24.038], [1.206, 1.756, 23.559], [6.465, 0.342, 24.042], [4.709, 1.752, 23.558], [7.738, 4.614, 19.197], [9.965, 0.346, 24.045], [9.965, 9.41, 25.576], [9.875, 0.322, 21.914], [4.714, 9.725, 23.753], [8.214, 1.755, 23.562], [4.715, 8.258, 25.148], [1.256, 6.734, 21.399], [8.273, 4.892, 21.26], [1.211, 3.004, 25.149], [4.676, 5.251, 21.09], [6.458, 4.153, 25.571], [1.183, 9.945, 21.352], [8.304, 8.377, 21.593], [9.712, 9.923, 18.276], [8.216, 8.258, 25.149], [4.665, 7.202, 20.374], [6.462, 5.593, 24.048], [2.962, 5.594, 24.054], [4.014, 2.18, 15.767], [3.059, 0.318, 21.935], [1.214, 8.26, 25.154], [9.962, 1.714, 25.519], [6.474, 1.584, 19.651], [8.156, 6.783, 20.424], [2.494, 8.339, 21.601], [9.964, 5.596, 24.055], [8.217, 7.004, 23.566], [4.706, 1.424, 21.191], [10.052, 5.32, 17.907], [6.454, 8.45, 22.159], [8.214, 4.478, 23.762], [8.218, 9.727, 23.756], [1.18, 2.766, 18.723], [2.964, 6.965, 25.525], [8.874, 3.057, 20.892], [2.959, 1.711, 25.51], [1.213, 4.48, 23.767], [6.467, 6.963, 25.519], [8.225, 1.194, 21.059], [5.028, 6.62, 15.853], [4.709, 4.476, 23.756], [8.212, 3.007, 25.148], [9.961, 4.155, 25.581], [4.563, 8.683, 21.697], [0.84, 10.093, 19.474], [1.21, 7.007, 23.571], [9.609, 3.062, 18.347], [2.87, 5.531, 21.908], [2.428, 9.534, 16.102], [10.076, 0.972, 16.886], [9.058, 1.178, 19.152], [9.543, 6.21, 14.206], [6.146, 10.202, 18.473], [6.915, 7.975, 12.325], [8.065, 9.675, 20.083], [5.431, 1.355, 17.223], [9.46, 2.631, 12.196], [7.145, 2.867, 14.888], [3.522, 1.713, 19.561], [9.042, 6.667, 12.068], [3.213, 8.369, 14.383], [3.087, 3.612, 14.533], [3.091, 0.638, 14.702], [10.419, 8.286, 21.539], [0.622, 8.855, 16.984], [0.364, 7.993, 13.715], [2.62, 1.04, 17.133], [0.766, 2.632, 15.357], [4.297, 6.994, 18.111], [3.513, 3.296, 17.494], [1.116, 5.214, 14.468], [4.893, 9.966, 20.233], [3.488, 6.328, 14.557], [9.646, 7.854, 18.653], [4.368, 9.031, 17.356], [7.83, 9.661, 17.157], [5.807, 3.249, 18.301], [6.948, 8.081, 15.717], [4.381, 10.426, 13.136], [8.638, 6.81, 16.253], [5.522, 3.706, 15.943], [8.82, 4.201, 13.677]]}, "run_times": ["melt and quench of 2 cells with the learned potential PET-MAD, 64 runs (180 atoms): 2,544 to 5,465 s each on 4 vCPUs (AMD EPYC, Intel Xeon).", "r²SCAN relaxation, 127 runs (180 atoms): 558 to 12,392 s each on 16 vCPUs (AMD EPYC, Intel Xeon).", "HSE06 single point, 4 runs (180 atoms): 775 to 987 s each on 16 vCPUs (AMD EPYC, Intel Xeon)."]}